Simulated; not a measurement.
{"formula": "WNiP8", "space_group": "P-31c", "property": "orbital make-up of the electronic states", "method": {"name": "r²SCAN, with Löwdin's projections of the states", "program": "our DFT code", "known_error": "In our tests on 61 crystals, our DFT code and VASP agreed within 0.05 eV on a centre and 1 point on a share nine times in ten, but another choice of orbitals often changes a share by 10 to 60% of itself, and typically moves a centre by 0.1 eV, or by 0.3 for an early metal's d and 0.7 for a metal's p."}, "notes": ["Our DFT code projects the states on free atoms' orbitals, made orthogonal by Löwdin's method, and our own script averages over energy, so counts and shares are approximate.", "A shell's centre is the mean energy of the middle 80% of its filled states, over all its element's atoms, and its marks are the means around their 10% and 90% points. Its count includes its share of the bonds, so a formally empty shell has one too.", "Energies are from the Fermi level, and states are counted down to −12 eV, or −17 for W 5d and P 3p. A shell may have gaps between its marks, so its centre is a mean and needn't be a level. Weight in a distant band can pull a mark far out, and the centre too.", "Densities of states are of both spins, and are converged to about 5%, except beside narrow peaks and in dips. Those at the Fermi level are averaged over about 0.1 eV, so beside a steep edge they take in its tail.", "The rest of the states lies in shells that aren't named, such as most elements' outer s, or in no orbital, as between the atoms. Most metals' empty p shells aren't projected on, so their neighbours' counts and shares take in part of that weight.", "These states are calculated without spin–orbit coupling, which would split W 5d."], "structure": {"cell": {"a": 6.231, "c": 8.758}, "sites": [["W", "2c", "1/3", "2/3", 0.25], ["Ni", "2b", 0, 0, 0], ["P", "4f", "1/3", "2/3", 0.5369], ["P", "12i", 0.0451, 0.3204, 0.6532]], "relaxed_in": "r²SCAN", "starting_structure": "a calculated one from the Materials Project"}, "values": {"filled_shells": {"W 5d": {"electrons_per_atom": 5.3, "centre_eV": -3.05, "lower_mark_eV": -7.9, "upper_mark_eV": -0.8}, "Ni 3d": {"electrons_per_atom": 8.7, "centre_eV": -3.38, "lower_mark_eV": -5.0, "upper_mark_eV": -2.2}, "P 3p": {"electrons_per_atom": 3.4, "centre_eV": -5.22, "lower_mark_eV": -10.9, "upper_mark_eV": -1.9}}, "states_at_the_fermi_level_per_eV_per_atom": 0.17, "mean_states_per_eV_per_atom_in_ranges_from_the_fermi_level": {"−1.5 to 0 eV": 0.32, "−0.3 to 0 eV": 0.19, "0 to 0.3 eV": 0.19, "0 to 1.5 eV": 0.34}, "shares_at_the_fermi_level_percent": {"P 3p": 52, "W 5d": 21, "Ni 3d": 11, "the rest": 15}, "states_at_the_fermi_level_per_eV_per_atom_of_its_element": {"W 5d": 0.35, "Ni 3d": 0.19, "P 3p": 0.11}}, "ground_state": {"method": "r²SCAN", "program": "our DFT code", "energy_above_hull_meV_per_atom": 15, "magnetic_order": "none"}, "notes_on_the_results": {"notes": ["Within 1.5 eV of the Fermi level the density of states, per eV and atom and averaged over about 0.1 eV, is highest (0.54) at −0.95 eV. It stays above half of that from −1.53 to −0.28 eV, which reaches beyond those 1.5 eV. Within 1.5 eV of the Fermi level it is lowest (0.15) at +0.05 eV."]}, "run_times": {"this_property": ["Our DFT code, r²SCAN single point with density of states (20 atoms, 196 k-points, 1,152-point k-mesh for the density of states): 25 s on 16 vCPUs (AMD EPYC)."]}}